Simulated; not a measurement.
{"subject": "Diffusion of one Re adatom on Co(10-10)", "series": ["Adatoms on Co(10-10), in which the adatom changes", "Re adatoms on metals' hcp (10-10) faces, in which the substrate's metal changes"], "substrate": "The cell has Co₆₄ and one adatom, in 10.06 × 8.18 Å at 90°, and is 23.1 Å high. It was cut from the hcp crystal (a = 2.516 Å in RPBE, and r²SCAN+rVV10's c/a of 1.626), with close-packed rows along x, and its lowest 24 atoms are held. In RPBE the slab's moments of over 0.3 μB are all parallel. The clean slab was relaxed in each semilocal method, also from one random shake, which found nothing lower by over 0.02 eV. No other reconstruction was tried, whatever the real face does.", "method": {"RPBE": "Plane-wave PAW in the DFT code, with a cutoff of 420 eV (the middle of a smooth one), 3 × 4 k-points shifted off Γ, Gaussian smearing of 0.15 eV extrapolated to zero, and a dipole correction. Spin is collinear, with a free moment. Each site and saddle is converged to 0.03 eV/Å on DFT's own forces, and each saddle's DFT curvature along its path is negative or nearly zero, unless a doubt says otherwise. Forces had an SCF tolerance of 1e-6 eV an atom, which is looser than the default. Each energy had the default, and the program's search for lower electronic states. In a magnetic slab that search keeps the order of the slab's moments.", "r²SCAN+rVV10": "Converged in the same way at its own lattice constant (-2.1%), with a cutoff of 510 eV. RPBE's points didn't give its barriers, so it had a search of its own, from those paths.", "search": "The learned potential PET-OMat-S v1.0.0, corrected to this case's 38 RPBE points, proposed the structures. From 8 unlike places it found 2 sites and traced 4 paths between sites, and 6 exchanges with one surface atom, of which DFT followed the lowest if it came within about 0.6 eV of the hops. Every energy here is DFT's, but which sites a saddle joins, and the stability of each point in other directions, rest on that corrected potential.", "left_out": "The energies have no zero-point or thermal part, and no spin–orbit coupling. The cell is neutral, and the surface has no defects but those named."}, "known_errors": ["Against 87 measured barriers on flat faces, mostly of metals, r²SCAN+rVV10's median error is 26% (0.08 eV), more often too high than too low, which misses our mark of 20%. Between cases that share an adatom or a substrate and differ by over 0.1 eV, it has the right order in 169 of 186 pairs, with a mean error of 47% of the mean difference. The measurements have errors too, and those of different laboratories sometimes differ severalfold. On the 67 that all three have, the median errors are 25% in r²SCAN+rVV10, 26% in PBEsol and 19% in RPBE.", "Against 26 measured adsorption energies of metal atoms, nearly all on metals, r²SCAN+rVV10's median error is 26% (0.53 eV; always guessing the measured median gives 15%), and it binds too strongly in 21. That misses our mark of 10%.", "A harder search from other starts, begun on another potential, was made for 24 random cases of this sort. It changed none of 31 barriers by over 0.03 eV, and 2 more had a value in only one of the searches. Rearranged structures are only met by chance, and it met one over 0.1 eV below the usual search's lowest in 1 of those cases. In one its lowest site was 1.6 eV (20%) higher.", "In 15 random cases on flat metals, two more layers with a finer k-mesh and more vacuum changed barriers by a mean of 0.01 eV (2% of their mean size) and at most 0.03 eV, and adsorption energies by a mean of 0.04 eV (1% or less of their mean size) and at most 0.14 eV. In 1 case the larger cell gave no barrier. In one more the two cells' lowest sites were unlike structures, 2.8 eV apart.", "In 11 random cases on flat metals, a wider cell changed barriers by a mean of 0.01 eV (3% of their mean size) and at most 0.07 eV, and adsorption energies by a mean of 0.04 eV (1% of their mean size) and at most 0.11 eV. In one more the two cells' lowest sites were unlike structures, 1.1 eV apart."], "meanings": "An adsorption energy is from the clean slab and the free atom, and is negative where the atom binds. A barrier for hopping is the highest saddle on the lowest route that was found from the adatom's lowest site to a copy of it, less that site's energy. A structure counts as rearranged, and not as a site, if an atom of the slab has left its place, or if the adatom lies over 2 Å below where it would touch the slab from above (by covalent radii). In an exchange the adatom takes a surface atom's place, and that atom becomes the adatom. Its barrier also counts from the lowest site.", "energies_eV": {"barrier for hopping, in the easiest direction": {"RPBE": 0.218, "r²SCAN+rVV10": 0.118}, "barrier for hopping, in any other direction": {"RPBE": 1.448, "r²SCAN+rVV10": 1.496}, "barrier for exchange with a surface atom": {"RPBE": 0.805, "r²SCAN+rVV10": 0.897}, "adsorption energy": {"RPBE": -4.352, "r²SCAN+rVV10": -5.002}}, "rates_per_second": {"about": "At 25, 100, 250 and 400 °C, for crossing one copy of that saddle from the site that its barrier counts from, by transition-state theory with no tunnelling or recrossing. Every method takes RPBE's prefactors, which treat the adatom alone, on a held slab, as a quantum harmonic oscillator. The prefactors haven't been checked against measurements, and an error of 0.1 eV in a barrier changes a rate 49-fold at 25 °C and 5.6-fold at 400 °C.", "hopping, in the easiest direction": {"prefactor": "3.1e12, 3.1e12, 3.1e12, 3.0e12 (from vibrations of 2.4, 2.4 and 4.5 THz at the site, and 1.9 and 4.4 THz across the saddle)", "note": "The barrier is under 3 kT from 250 °C in r²SCAN+rVV10. The motion is then no longer by separate hops, and the rate is only a scale.", "RPBE": "6.3e8, 3.5e9, 2.4e10, 7.1e10", "r²SCAN+rVV10": "3.1e10, 7.8e10, 2.2e11, 4.0e11"}, "hopping, in any other direction": {"prefactor": "1.7e12, 1.7e12, 1.7e12, 1.7e12 (from vibrations of 2.4, 2.4 and 4.5 THz at the site, and 3.5 and 4.5 THz across the saddle)", "RPBE": "5.5e-13, 4.6e-8, 1.9e-2, 2.4e1", "r²SCAN+rVV10": "8.5e-14, 1.0e-8, 6.4e-3, 1.0e1"}, "exchange with a surface atom": {"prefactor": "3.1e12, 3.1e12, 3.1e12, 3.0e12 (assumed to be that for hopping in the easiest direction, so these rates may be tenfold off or more)", "RPBE": "7.6e-2, 4.1e1, 5.4e4, 2.9e6", "r²SCAN+rVV10": "2.1e-3, 2.3e0, 7.0e3, 5.9e5"}}, "routes_in_RPBE": {"barrier for hopping, in the easiest direction": "The route runs along the close-packed rows. On the corrected potential the route has 2 moves, of 1.1 and 1.4 Å, and advances by (-2.5, 0.0) Å.", "barrier for hopping, in any other direction": "The route runs across the close-packed rows. On the corrected potential the route has 1 move, of 4.1 Å, and advances by (0.0, -4.1) Å.", "barrier for exchange with a surface atom": "On the corrected potential the Co atom that is pushed out ends 4.1 Å from where the adatom was, across the close-packed rows."}, "sites_and_saddles_in_RPBE": {"lowest site": {"place": "a long bridge, in the trough", "nearest_neighbours_A": "1 Co at 2.30, 1 Co at 2.31, 2 Co at 2.36", "height_over_the_clean_slab's_outermost_atom_A": 1.24, "most_displaced_atom_of_the_slab": "Co, by 0.09 Å", "adatom's_Bader_charge_e": -0.07, "adatom's_Hirshfeld_moment_muB_along_the_top_layer's": 0.0, "change_in_the_work_function_eV": -0.36, "atoms_around_the_adatom_A": "Re 0.00 0.00 0.00; Co 1.35 0.00 -1.87; Co -1.35 0.00 -1.87; Co 0.00 2.03 -1.20; Co 0.00 -2.03 -1.20; Co 2.49 2.05 -1.19; Co 2.49 -2.05 -1.19; Co -2.50 2.06 -1.19; Co -2.50 -2.06 -1.19; Co 0.00 0.00 -4.05; Co 1.27 2.04 -3.33; Co 1.27 -2.05 -3.33; Co -1.27 2.04 -3.33; Co -1.27 -2.04 -3.33"}, "saddle of the hop in the easiest direction": {"energy_over_the_lowest_site_eV": 0.218, "place": "0.3 Å from a hollow of the trough", "nearest_neighbours_A": "1 Co at 2.20, 2 Co at 2.48", "height_over_the_clean_slab's_outermost_atom_A": 1.24, "most_displaced_atom_of_the_slab": "Co, by 0.30 Å", "adatom's_Bader_charge_e": -0.14, "adatom's_Hirshfeld_moment_muB_along_the_top_layer's": 0.78, "change_in_the_work_function_eV": -0.24, "adatom's_rough_share_of_the_motion_along_the_path": 0.91, "atoms_around_the_adatom_A": "Re 0.00 0.00 0.00; Co 0.38 0.00 -2.17; Co -0.90 2.00 -1.16; Co -0.90 -2.00 -1.16; Co 1.56 1.95 -1.14; Co 1.56 -1.95 -1.14; Co -2.17 0.00 -1.76; Co 2.86 0.00 -1.83; Co 0.35 2.09 -3.33; Co 0.35 -2.09 -3.33; Co -3.42 2.06 -1.22; Co -3.42 -2.06 -1.22"}, "saddle of the hop in another direction": {"energy_over_the_lowest_site_eV": 1.448, "place": "a short bridge, on a row", "nearest_neighbours_A": "2 Co at 2.14", "height_over_the_clean_slab's_outermost_atom_A": 1.48, "most_displaced_atom_of_the_slab": "Co, by 0.26 Å", "adatom's_Bader_charge_e": -0.02, "adatom's_Hirshfeld_moment_muB_along_the_top_layer's": -0.13, "change_in_the_work_function_eV": -0.51, "adatom's_rough_share_of_the_motion_along_the_path": 0.81, "atoms_around_the_adatom_A": "Re 0.00 0.00 0.00; Co -1.51 0.00 -1.52; Co 1.52 0.00 -1.51; Co 0.00 -1.97 -1.89; Co 0.00 1.98 -1.89; Co 0.00 0.00 -3.53; Co -2.55 -2.06 -2.12; Co -2.55 2.07 -2.12; Co 2.55 -2.07 -2.12; Co 2.55 2.06 -2.12; Co -3.83 0.00 -1.53; Co 3.83 0.00 -1.53"}, "saddle of the exchange": {"energy_over_the_lowest_site_eV": 0.805, "nearest_neighbours_A": "2 Co at 2.24, 1 Co at 2.27", "height_over_the_clean_slab's_outermost_atom_A": 0.96, "most_displaced_atom_of_the_slab": "Co, by 1.11 Å, with its neighbours 1 Re at 2.27, 2 Co at 2.28 Å", "adatom's_Bader_charge_e": 0.01, "adatom's_Hirshfeld_moment_muB_along_the_top_layer's": -1.22, "change_in_the_work_function_eV": -0.15, "adatom's_rough_share_of_the_motion_along_the_path": 0.13, "atoms_around_the_adatom_A": "Re 0.00 0.00 0.00; Co -1.36 0.78 -1.61; Co 1.36 0.78 -1.61; Co 0.00 -2.25 -0.28; Co -2.38 -1.35 -0.86; Co 2.38 -1.35 -0.86; Co 0.00 2.74 -0.91; Co -1.24 -1.38 -2.97; Co 1.24 -1.38 -2.97; Co 0.00 0.67 -3.77; Co -2.53 2.73 -0.93; Co 2.53 2.73 -0.93; Co -1.34 -3.50 -1.63; Co 1.35 -3.50 -1.63; Co -3.79 0.66 -1.57; Co 3.79 0.66 -1.57"}, "end of the exchange": {"nearest_neighbours_A": "3 Co at 2.47, 2 Co at 2.48, 2 Co at 2.53, 2 Co at 2.56", "height_over_the_clean_slab's_outermost_atom_A": -0.0, "most_displaced_atom_of_the_slab": "Co, by 2.44 Å, with its neighbours 1 Co at 2.35, 1 Co at 2.36, 1 Co at 2.42, 1 Re at 2.47 Å", "place": "in the place of the atom that it pushed out", "adatom's_Bader_charge_e": -0.07, "adatom's_Hirshfeld_moment_muB_along_the_top_layer's": -0.36, "change_in_the_work_function_eV": -0.23, "atoms_around_the_adatom_A": "Re 0.00 0.00 0.00; Co -1.28 -0.03 -2.11; Co 1.28 -0.03 -2.11; Co -0.01 -2.08 1.33; Co 1.29 2.04 -0.60; Co -1.29 2.04 -0.60; Co -2.53 -0.02 0.05; Co 2.53 -0.02 0.05; Co 1.33 -2.09 -0.62; Co -1.33 -2.09 -0.62; Co 0.00 2.02 -2.78; Co 0.00 -2.07 -2.80; Co 0.00 4.06 0.02"}, "other site 1": {"energy_over_the_lowest_site_eV": 0.212, "place": "a hollow of the trough", "nearest_neighbours_A": "1 Co at 2.19, 2 Co at 2.58, 2 Co at 2.59", "height_over_the_clean_slab's_outermost_atom_A": 1.24, "most_displaced_atom_of_the_slab": "Co, by 0.33 Å", "adatom's_Bader_charge_e": -0.14, "adatom's_Hirshfeld_moment_muB_along_the_top_layer's": 0.87, "change_in_the_work_function_eV": -0.22, "atoms_around_the_adatom_A": "Re 0.00 0.00 0.00; Co 0.02 0.00 -2.19; Co -1.21 -1.97 -1.14; Co -1.21 1.97 -1.14; Co 1.25 -1.96 -1.14; Co 1.25 1.97 -1.14; Co -2.48 0.00 -1.78; Co 2.52 0.00 -1.79; Co 0.02 -2.10 -3.33; Co 0.02 2.10 -3.33"}}, "in_the_other_searches": {"r²SCAN+rVV10": {"lowest site": {"place": "a hollow of the trough", "nearest_neighbours_A": "1 Co at 2.23, 3 Co at 2.57, 1 Co at 2.58", "size_of_the_adatom's_moment_muB": 1.71}, "saddle of the easiest hop": {"place": "a long bridge, in the trough", "nearest_neighbours_A": "1 Co at 2.38, 1 Co at 2.39, 2 Co at 2.43", "size_of_the_adatom's_moment_muB": 2.17}}}, "clean_surface": {"work_function_eV": {"RPBE": 4.54, "r²SCAN+rVV10": 4.82}, "top_layer's_d_band_centre_from_the_Fermi_level_eV": {"RPBE": {"Co": -1.37}}, "largest_Hirshfeld_moment_of_an_atom_muB": {"RPBE": 1.88, "r²SCAN+rVV10": 1.96}}, "free_atom": {"moment_muB": {"RPBE": 5.0, "r²SCAN+rVV10": 5.0}}, "run_times": ["r²SCAN+rVV10 relaxation of a bulk metal in the DFT code (2 atoms): 14 s on 8 vCPUs (AMD EPYC).", "r²SCAN+rVV10 relaxation of a clean slab (64 atoms): 392 s on 16 vCPUs (AMD EPYC).", "RPBE relaxation of a bulk metal in the DFT code (2 atoms): 13 s on 8 vCPUs (AMD EPYC).", "RPBE relaxation of a clean slab, 2 runs (64 atoms): 38 to 169 s each on 16 vCPUs (AMD EPYC).", "search for sites and paths on the learned potential PET-OMat-S v1.0.0 (65 atoms): 174 s on 8 vCPUs (Intel Xeon).", "RPBE single points that steer the search in the DFT code, 3 runs (65 atoms): 19 to 26 s each on one H100.", "search for sites and paths on the learned potential PET-OMat-S v1.0.0, corrected to the DFT points so far, 8 runs (65 atoms): 125 to 395 s each on 8 vCPUs (AMD EPYC, Intel Xeon).", "RPBE points that settle a minimum, and its search for lower states, in the DFT code, 3 runs (65 atoms): 36 to 41 s each on one H100.", "RPBE points that settle a saddle, and its search for lower states, in the DFT code, 3 runs (65 atoms): 38 to 78 s each on one H100.", "RPBE single point of a clean slab, with the search for lower states, in the DFT code (64 atoms): 175 s on 16 vCPUs (AMD EPYC).", "RPBE states of a free atom in the DFT code (1 atoms): 10 s on 8 vCPUs (AMD EPYC).", "RPBE single points for the adatom's vibrations in the DFT code, 3 runs (65 atoms): 28 to 43 s each on one H100.", "r²SCAN+rVV10 single point of a clean slab, with the search for lower states, in the DFT code (64 atoms): 408 s on 16 vCPUs (AMD EPYC).", "r²SCAN+rVV10 states of a free atom in the DFT code (1 atoms): 32 s on 8 vCPUs (AMD EPYC).", "r²SCAN+rVV10 points that settle a minimum, and its search for lower states, in the DFT code, 5 runs (65 atoms): 37 to 75 s each on one H100.", "r²SCAN+rVV10 points that settle a saddle, and its search for lower states, in the DFT code, 4 runs (65 atoms): 51 to 261 s each on one H100.", "r²SCAN+rVV10 single points that steer the search in the DFT code (65 atoms): 36 s on one H100."]}